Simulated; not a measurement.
{"formula": "La2YAg2", "space_group": "P2_1/m", "property": "Bader charges", "method": {"name": "r²SCAN, with Bader's analysis of the density", "program": "our DFT code", "known_error": "In our tests on over 100 crystals, our DFT code's and VASP's mean charges of an element differed by 0.01 e in the median, and by about 0.3 e at most, in perchlorates, where our DFT code's match a calculation with all the electrons."}, "notes": ["Sites are numbered by element in the order of the structure's list, and are given only where an element's atoms differ by 0.05 e or more.", "A Bader charge is not an oxidation state: in a salt it's usually smaller, and in an alloy it also counts how the atoms share the space.", "Our own script averages the atoms' charges, and gives any maximum of the density on a bond between two like atoms of a non-metal or metalloid to those atoms.", "Electrons between the atoms, as in an electride, count as an atom's unless the density has a maximum there."], "values": {"mean_charges_e": {"La": 0.64, "Y": 1.38, "Ag": -1.33}, "charges_of_unlike_sites_e": {"La1": 0.98, "La2": 0.3}, "mean_basin_volumes_Å3": {"La": 31.1, "Y": 19.8, "Ag": 29.8}}, "structure": {"cell": {"a": 6.686, "b": 5.084, "c": 8.815, "beta": 109.26}, "sites": [["La", "2e", 0.0932, 0.25, 0.373], ["La", "2e", 0.1211, 0.25, 0.9571], ["Y", "2e", 0.5406, 0.25, 0.761], ["Ag", "2e", 0.6089, 0.25, 0.4419], ["Ag", "2e", 0.6286, 0.25, 0.1134]], "relaxed_in": "r²SCAN", "starting_structure": "a calculated one from the Alexandria database"}, "ground_state": {"method": "r²SCAN", "program": "our DFT code", "energy_above_hull_meV_per_atom": 37, "magnetic_order": "none"}, "run_times": {"this_property": ["Our DFT code, r²SCAN single point with Bader charges (10 atoms, 324 k-points): 20 s on 16 vCPUs (AMD EPYC)."]}}